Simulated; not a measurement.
{"formula": "CsKCdI4", "space_group": "P2_1/m", "property": "Bader charges", "method": {"name": "r²SCAN+rVV10, with Bader's analysis of the density", "program": "our DFT code", "known_error": "In our tests on over 100 crystals, our DFT code's and VASP's mean charges of an element differed by 0.01 e in the median, and by about 0.3 e at most, in perchlorates, where our DFT code's match a calculation with all the electrons."}, "notes": ["A Bader charge is not an oxidation state: in a salt it's usually smaller, and in an alloy it also counts how the atoms share the space.", "Our own script averages the atoms' charges, and gives any maximum of the density on a bond between two like atoms of a non-metal or metalloid to those atoms.", "The values leave out spin–orbit coupling.", "The remaining notes are on the crystal's structure and ground state.", "The gap of a halide in r²SCAN+rVV10 is typically 25 to 35% too narrow, by our tests.", "With spin–orbit coupling a gap in r²SCAN+rVV10 is usually too narrow, so it needn't be nearer the real one than the gap without."], "values": {"mean_charges_e": {"Cs": 0.84, "K": 0.84, "Cd": 0.79, "I": -0.62}, "mean_basin_volumes_Å3": {"Cs": 41.4, "K": 23.6, "Cd": 22.2, "I": 56.3}}, "structure": {"cell": {"a": 7.907, "b": 8.209, "c": 10.276, "beta": 108.6}, "sites": [["Cs", "2e", 0.26, 0.25, 0.4414], ["K", "2e", 0.2685, 0.25, 0.942], ["Cd", "2e", 0.7167, 0.25, 0.8159], ["I", "2e", 0.8991, 0.25, 0.624], ["I", "2e", 0.9288, 0.25, 0.0889], ["I", "4f", 0.4785, 0.5125, 0.7648]], "relaxed_in": "r²SCAN+rVV10", "starting_structure": "a calculated one from the Alexandria database"}, "ground_state": {"method": "r²SCAN+rVV10", "program": "our DFT code", "energy_above_hull_meV_per_atom": 6, "magnetic_order": "none"}, "run_times": {"this_property": ["Our DFT code, r²SCAN+rVV10 single point with Bader charges (14 atoms, 72 k-points): 30 s on 16 vCPUs (Intel Xeon)."]}}